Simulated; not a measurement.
{"material": "amorphous Ge₆₀Bi₃₄Si₆ oxide", "family": "optical oxide films and glasses", "design": {"base": "Ge", "second": "Si", "second_percent": 6, "third": "Bi", "third_percent": 34, "fourth": null, "fourth_percent": 0}, "nominal_atomic_percent": {"Bi": 12.01, "Ge": 21.2, "O": 64.66, "Si": 2.12}, "method": "One cell of this glass, which learned potentials quenched from the melt and DFT then relaxed. One cell's values scatter about the glass's. Springs kept the hot anions from pairing. So fast a quench leaves more disorder than a real glass has, and the composition may really crystallise or unmix. VASP then calculated the cells in r²SCAN+rVV10 at one k-point, without spin. A cell counts as relaxed if no force is over 0.15 eV/Å. A learned potential proposes how the ions follow a strain or a field, and directions in which it slides are pinned. That can leave one cell's modulus a fifth too high. The moduli are Voigt's averages, an upper bound. Neighbours are counted within 1.32 times the cation's usual distance to its three nearest anions, and their means are over the cations. The mean bond length averages each kind of bond's median. The formation energy is from the elements' crystals and molecules, whose runs had their own cutoff and k-meshes, with no correction. The electrons' responses are plain r²SCAN's. ε∞ and the Born charges are from our DFT code, by perturbation theory on a 3×3×3 mesh, and the ions' part of κ from its r²SCAN+rVV10 forces at one k-point. For the charges and the ions' part, our DFT code first relaxed each cell's atoms and volume again, in r²SCAN+rVV10. ε∞, the other values and any relaxed structure shown are of the cells as VASP had relaxed them. The spectrum is VASP's, of independent electrons on a 2×2×2 mesh, with the empty bands raised by HSE06's shift. Tauc's line is fitted where α is 30,000 to 200,000 per cm, and no gap is given where it ends well below the cells' lowest transitions. The index is at 633 nm, from our DFT code's ε∞, with that spectrum's dispersion.", "check_against_measurements": {"summary": "Against measurements on dense films and bulk glasses of oxides and oxynitrides, this method's mean error, and its root-mean-square error in a change, were: density 1% low and 5% (45 cases); Young's modulus 18% low and 21% (29 cases); index 1% high and 3% (34 cases); dielectric constant κ 3% low and 37% (76 cases); Tauc gap 13% low and 23% (31 cases, and 1 with no value). Over amorphous materials of all sorts, they were 1% high and 2% for 50 bond lengths, and 1% high and 13% for 53 coordination numbers. No formation energy or thermal conductivity was compared. Those cases had ε∞, the Born charges and the forces from VASP, so the index and κ with our DFT code's haven't been compared with measurements.", "properties": {"density": {"bar": "met", "least_change_taken_as_resolved": "12%"}, "Young's modulus": {"bar": "missed, with an error in a change of 21% (23% among films), against a bar of 11% and 64% for predicting no change", "least_change_taken_as_resolved": "26%"}, "refractive index": {"bar": "missed, with an error in a change of 4.1% among films, against a bar of 3.5% and 19% for predicting no change", "least_change_taken_as_resolved": "7%"}, "dielectric constant κ": {"bar": "missed, with an error in a change of 37% (45% among films), against a bar of 15% and 90% for predicting no change", "least_change_taken_as_resolved": "57%"}, "Tauc gap": {"bar": "missed, with an error in a change of 23%, against a bar of 9% and 39% for predicting no change", "least_change_taken_as_resolved": "26%"}, "mean bond length": {"bar": "missed, with an error in a change of 2.7% among films, against a bar of 2% and 22% for predicting no change", "least_change_taken_as_resolved": "4%"}, "mean coordination number": {"bar": "missed, with an error in a change of 13% (15% among films), against a bar of 10% and 69% for predicting no change", "least_change_taken_as_resolved": "17%"}}}, "atoms_in_the_cell": {"Bi": 12, "Ge": 21, "O": 64, "Si": 2}, "density_g_per_cm3": 5.622, "youngs_modulus_gpa": null, "mean_coordination": 4.6, "mean_bond_length_angstrom": 1.942, "formation_energy_ev_per_atom": -1.702, "static_dielectric_constant": 10.793, "refractive_index": 1.913, "tauc_gap_ev": 4.306, "bulk_modulus_gpa": null, "shear_modulus_gpa": null, "electronic_dielectric_constant": 3.524, "hse06_gap_between_levels_at_gamma_ev": 4.321, "failures": [], "structure_from_the_learned_potential": {"cubic_cell_side_angstrom": 11.663, "positions_angstrom": {"Bi": [[6.422, 10.374, 8.153], [6.746, 0.761, 11.237], [0.622, 10.38, 4.177], [8.315, 4.225, 10.388], [5.231, 3.535, 5.184], [11.469, 3.75, 8.498], [11.345, 6.312, 10.778], [3.736, 1.405, 8.815], [6.556, 7.132, 6.159], [1.59, 6.616, 7.182], [3.345, 0.725, 1.846], [2.762, 5.614, 1.95]], "Ge": [[9.128, 2.143, 4.714], [6.07, 3.261, 1.773], [9.95, 9.175, 1.559], [5.29, 8.802, 3.473], [9.251, 4.925, 6.101], [2.279, 1.826, 5.61], [4.289, 4.742, 7.966], [0.086, 1.309, 0.507], [3.297, 10.164, 10.755], [8.944, 2.039, 1.598], [11.086, 1.004, 6.919], [9.753, 10.786, 10.442], [9.933, 7.96, 5.578], [6.719, 0.441, 5.194], [2.813, 9.44, 7.553], [8.455, 6.973, 0.245], [4.629, 4.815, 10.97], [5.713, 8.852, 0.586], [7.57, 10.698, 2.336], [3.809, 11.12, 5.497], [1.589, 8.879, 1.563]], "O": [[3.305, 7.768, 7.721], [10.843, 1.664, 8.482], [3.394, 3.564, 10.61], [6.938, 0.131, 3.513], [1.448, 7.169, 1.524], [7.429, 2.074, 5.27], [4.766, 9.18, 10.778], [5.634, 0.506, 8.801], [9.334, 6.963, 10.377], [3.641, 0.088, 11.393], [4.678, 10.267, 4.173], [8.221, 0.403, 1.176], [10.884, 0.159, 11.224], [5.514, 1.65, 1.368], [1.14, 2.25, 11.043], [0.598, 2.048, 6.047], [8.227, 11.317, 9.801], [9.578, 4.228, 7.676], [2.361, 9.993, 5.851], [2.58, 4.965, 8.125], [7.293, 10.97, 6.365], [9.745, 0.944, 5.84], [6.456, 10.461, 0.827], [5.967, 4.026, 0.116], [8.368, 5.255, 0.524], [9.223, 10.192, 2.748], [2.592, 0.517, 4.432], [9.485, 7.49, 1.596], [2.939, 0.795, 6.913], [3.994, 6.06, 0.318], [4.693, 3.039, 7.779], [10.372, 6.263, 5.895], [7.736, 3.149, 2.319], [10.538, 4.326, 10.344], [4.531, 8.472, 1.862], [10.796, 9.996, 9.298], [10.595, 2.479, 1.095], [6.834, 7.629, 0.075], [11.261, 8.557, 4.616], [4.895, 5.407, 6.455], [9.55, 1.453, 3.208], [6.893, 9.075, 2.826], [1.996, 9.368, 11.596], [7.543, 5.256, 5.905], [9.744, 3.754, 4.893], [4.494, 10.181, 6.984], [1.145, 0.536, 1.647], [10.072, 8.782, 7.141], [8.269, 7.997, 5.145], [5.039, 0.866, 5.452], [0.246, 6.212, 8.78], [2.894, 2.756, 1.41], [5.299, 7.391, 4.478], [5.192, 5.327, 9.395], [5.137, 4.069, 3.002], [2.881, 10.456, 9.066], [9.342, 9.539, 11.622], [8.286, 2.403, 11.445], [11.596, 10.994, 6.92], [1.51, 4.69, 0.483], [3.046, 3.302, 5.184], [2.237, 9.584, 3.012], [1.013, 8.857, 7.825], [11.618, 9.52, 1.86]], "Si": [[11.248, 9.656, 7.808], [2.191, 3.282, 0.052]]}}, "structure_relaxed_by_dft": {"cubic_cell_side_angstrom": 11.473, "positions_angstrom": {"Bi": [[6.433, 10.062, 7.997], [6.848, 0.796, 10.856], [0.594, 10.88, 3.492], [8.179, 4.459, 10.254], [5.208, 3.445, 5.102], [11.014, 3.901, 8.132], [11.298, 6.342, 10.522], [3.709, 1.281, 8.75], [6.125, 6.991, 6.08], [1.533, 6.502, 6.899], [3.602, 0.706, 1.83], [2.677, 5.258, 2.076]], "Ge": [[9.123, 2.024, 4.65], [6.045, 3.29, 1.687], [9.937, 8.737, 2.398], [5.196, 8.677, 3.326], [8.885, 4.941, 5.91], [2.224, 1.845, 5.604], [4.08, 4.627, 7.852], [0.077, 1.137, 0.365], [3.262, 9.872, 10.567], [8.891, 2.107, 1.486], [10.81, 0.974, 7.001], [9.599, 10.119, 10.559], [9.535, 7.963, 5.382], [6.65, 0.375, 5.026], [2.815, 9.241, 7.392], [8.454, 7.054, 0.462], [4.515, 4.823, 10.805], [5.706, 8.752, 0.538], [7.553, 10.568, 2.162], [3.755, 10.935, 5.425], [1.688, 8.686, 1.588]], "O": [[3.314, 7.551, 7.507], [10.11, 1.912, 8.261], [3.365, 3.486, 10.399], [6.826, 0.197, 3.313], [1.514, 7.029, 1.977], [7.442, 1.975, 5.218], [4.794, 9.005, 10.48], [5.638, 0.407, 8.666], [9.239, 6.875, 10.332], [3.537, 11.467, 11.247], [4.704, 10.155, 4.093], [8.286, 0.42, 1.05], [10.816, 11.337, 10.929], [5.502, 1.676, 1.195], [1.228, 2.004, 10.768], [0.625, 2.036, 6.28], [8.181, 10.787, 9.747], [9.049, 4.582, 7.616], [2.336, 9.842, 5.763], [2.361, 4.826, 7.993], [7.276, 10.769, 6.217], [9.878, 0.688, 5.554], [6.343, 10.423, 0.727], [5.924, 4.073, 0.06], [8.291, 5.283, 0.672], [9.107, 10.186, 2.916], [2.444, 0.589, 4.323], [9.325, 7.159, 2.024], [2.986, 0.741, 6.785], [3.862, 5.953, 0.459], [4.612, 2.961, 7.673], [10.012, 6.267, 5.619], [7.664, 3.107, 2.34], [10.425, 4.377, 10.131], [4.387, 8.479, 1.728], [10.556, 9.174, 9.398], [10.532, 2.437, 0.882], [6.762, 7.464, 0.074], [10.62, 8.488, 4.093], [4.619, 5.277, 6.292], [9.634, 1.563, 3.076], [6.794, 8.894, 2.577], [2.007, 8.927, 11.338], [7.192, 5.176, 5.499], [9.703, 3.619, 5.072], [4.53, 9.938, 6.853], [1.079, 0.534, 1.695], [9.971, 8.839, 6.847], [7.827, 8.04, 5.196], [4.978, 0.884, 5.281], [0.086, 6.234, 8.445], [2.845, 2.681, 1.378], [5.04, 7.237, 4.287], [4.989, 5.373, 9.206], [5.022, 4.01, 2.913], [2.843, 10.268, 8.899], [9.085, 9.097, 0.444], [8.206, 2.532, 11.235], [11.452, 10.95, 7.574], [1.416, 4.554, 0.421], [2.981, 3.298, 5.096], [2.317, 9.815, 2.768], [1.038, 8.631, 7.689], [0.001, 9.357, 1.741]], "Si": [[11.079, 9.398, 7.875], [2.135, 3.161, 11.467]]}}, "notes_on_the_results": {"why_null": "Values of youngs_modulus_gpa, bulk_modulus_gpa and shear_modulus_gpa that aren't known to be sound are left out."}, "run_times": ["r²SCAN response to a field in our DFT code, 8 runs (99 atoms): 30 to 40 s each on one H100.", "r²SCAN+rVV10 relaxation in our DFT code, 4 runs (99 atoms): 48 to 93 s each on 8 vCPUs (AMD EPYC).", "r²SCAN+rVV10 force constants in our DFT code, along moves proposed by the learned potential PET-MAD-S 1.6, 4 runs (99 atoms): 158 to 753 s each on 8 vCPUs (AMD EPYC, Intel Xeon)."]}